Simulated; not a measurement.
{"fragment": "SiCl4", "formula": "SiCl4", "face": "NbSi₂(10-12)", "about": "Part of a network of reactions for the thermal atomic layer deposition of NbSi2 on itself. The slab was cut from the crystal at rev-vdW-DF2's lattice (a = 4.810, c = 6.607 Å), and is 7.6 Å thick, with its lowest 52% of atoms held and Si outermost. In rev-vdW-DF2 it had the lowest surface energy, by only 1 to 3%, of 24 endings of 6 low-index faces that aren't polar, each in its smallest cell, at chemical potentials midway between those of the film's equilibria with its two neighbouring solids. In rev-vdW-DF2's tests of this slab with Cl, CO and an adatom, a finer k-mesh than the energies' moved an energy of adsorption by up to 0.006 eV (0.5%), a wider cell (where the site was the same) by 0.01 eV (1.0%), and more held layers by 0.03 eV (2.5%), where the percentages are of those energies' mean size.", "method": "Plane-wave PAW DFT. rev-vdW-DF2 made the structures and vibrations, from starts that learned potentials proposed, and r²SCAN+rVV10, optB88-vdW and RPBE are single points on those structures. optB88-vdW is close kin to rev-vdW-DF2, so their agreement shows little, and RPBE has no dispersion, so it binds large fragments too weakly. A star marks what is adsorbed. Each fragment is alone in its cell on a clean face, where a film that grows is crowded and rough. Energies are electronic, with no zero-point energy unless they say so. The slab is Nb27Si60, with its lowest 45 atoms held, in a cell of 1.53 nm² by 27.5 Å, with a dipole correction. Its k-mesh is 2×2 shifted for structures and 3×3 shifted for energies, which are extrapolated from a Gaussian smearing of 0.2 eV. Each energy had a search for lower electronic states. rev-vdW-DF2's also tested for a magnet, and the other methods have spin only where it found one. Free molecules and solids were relaxed in rev-vdW-DF2 too, in cells and meshes of their own, and each method has one cutoff for them and the slab. Atoms count as bonded within 1.22 times the sum of their covalent radii plus 0.1 Å, and hollows of different stacking aren't told apart. Wavenumbers are with the slab held still, so by the reduced mass the stretch of a bond to one of its atoms is too low, by up to about half where that atom is much the lighter.", "search": "The learned potential PET-MAD relaxed 112 starts, which were made by bringing the free molecule down onto the face, so a form that lies behind a barrier isn't among them. It then tried 96 changes to the lowest. Another learned potential relaxed 144 more starts. DFT relaxed 5 of the proposed structures.", "known_errors": ["Against 9 binding energies of H, O and small molecules on Ru, Rh and Ir, derived from measurements, the mean absolute error was 0.33 eV (29% of the mean size) in rev-vdW-DF2, 0.49 (43%) in r²SCAN+rVV10, 0.33 (29%) in optB88-vdW and 0.29 (25%) in RPBE. In rev-vdW-DF2, all of them were too strong. RPBE's error is mostly that of NH₃ and two alkanes, which it binds too weakly or not at all. In rev-vdW-DF2, 7 differences between them of over 0.2 eV (0.61 on average) were 25% off, and 100% had the right sign. So rev-vdW-DF2 missed our pass mark (0.2 eV and 25%, with differences under 50% off and 85% right in sign). Trends between faces are barely tested. No measured case had a halogen, a precursor or a large ligand, or was on Mo or a compound.", "A random 75 early fragments were searched again, about three times as hard and from another seed. In rev-vdW-DF2 that found a state over 0.1 eV lower (3% of a mean formation energy) in 6 of them, by at most 0.8 eV. The larger ones among them had had about 50 to 65 starts on PET-MAD, where later ones have 112."], "adsorption_energy_eV": {"reaction": "SiCl4(g) → SiCl4*", "rev-vdW-DF2": -0.41, "r²SCAN+rVV10": -0.41, "optB88-vdW": -0.52, "RPBE": 0.22, "range": "0.74 eV, 190% of their mean size (0.11 eV without RPBE)", "signs": "differ, but only by RPBE's"}, "formation_energy_eV": {"reaction": "4 HCl(g) + SiH4(g) → SiCl4* + 4 H2(g)", "rev-vdW-DF2": -3.56, "r²SCAN+rVV10": -3.74, "optB88-vdW": -3.77, "RPBE": -2.53, "range": "1.24 eV, 36% of their mean size (0.21 eV without RPBE)", "signs": "agree"}, "desorption": {"about": "Whole, by detailed balance with an ideal gas, assuming that every collision sticks with no barrier, on 15 sites a nm². It may react sooner. The adsorbate's atoms vibrate harmonically on a rigid slab, with imaginary modes and those under 50 cm⁻¹ raised to that, which understates the entropy of what is loosely bound.", "°C": [200, 300, 400], "rev-vdW-DF2_zero_point_change_on_adsorbing_eV": 0.02, "free_energy_of_adsorption_at_10_Pa_eV": {"rev-vdW-DF2": [0.77, 1.0, 1.22], "r²SCAN+rVV10": [0.76, 0.99, 1.22], "optB88-vdW": [0.66, 0.89, 1.11]}, "log10_rate_constant_per_s": {"rev-vdW-DF2": [12.0, 12.5, 12.9], "r²SCAN+rVV10": [11.9, 12.5, 12.8], "optB88-vdW": [10.8, 11.6, 12.1], "range": [1.2, 0.9, 0.8]}, "unbound_at_this_structure_or_too_weakly_bound_for_a_rate_in": ["RPBE"]}, "in_rev-vdW-DF2": {"bonded": "no bond to the slab", "bonds_to_the_slab_Å": "none, and the nearest contact is 3.70 Å", "own_bonds_Å": {"Cl1–Si2": 2.04, "Si2–Cl3": 2.03, "Si2–Cl4": 2.04, "Si2–Cl5": 2.04}, "bader_charge_e": -0.05, "bader_charges_e": {"Cl1": -0.73, "Si2": 2.86, "Cl3": -0.71, "Cl4": -0.73, "Cl5": -0.73}, "work_function_eV": {"clean": 4.98, "with_it": 4.89}, "largest_move_of_a_slab_atom_Å": 0.02, "wavenumbers_cm-1": "2 10 20 29 32 34 139 140 206 206 207 394 577 580 594", "structure_Å": "Cl1 0.00 0.00 3.06; Si2 1.66 -1.04 3.63; Cl3 1.70 -1.21 5.65; Cl4 3.33 -0.05 2.99; Cl5 1.61 -2.89 2.78"}, "run_times": ["a search for a fragment's poses with the learned potential PET-MAD (92 atoms): 521 s on 16 vCPUs (AMD EPYC).", "relaxations with a learned potential, and not DFT (92 atoms): 7 s on one shared H100.", "rev-vdW-DF2 relaxation of a slab, 6 runs (87 to 92 atoms): 33 to 374 s each on 16 vCPUs (AMD EPYC).", "rev-vdW-DF2 single point on a slab, with a search for lower electronic states, 3 runs (87 to 92 atoms): 26 to 483 s each on 16 vCPUs (AMD EPYC).", "r²SCAN+rVV10 single point on a slab, with a search for lower electronic states, 2 runs (87 to 92 atoms): 167 to 187 s each on 16 vCPUs (AMD EPYC).", "optB88-vdW single point on a slab, with a search for lower electronic states, 2 runs (87 to 92 atoms): 63 to 78 s each on 16 vCPUs (AMD EPYC).", "RPBE single point on a slab, with a search for lower electronic states, 2 runs (87 to 92 atoms): 49 to 54 s each on 16 vCPUs (AMD EPYC).", "rev-vdW-DF2 force constants of an adsorbate by finite differences in the DFT code (92 atoms): 658 s on 16 vCPUs (AMD EPYC)."]}